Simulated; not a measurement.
{"material": "amorphous SiO₂/largely crystalline HfO₂ with an oxide layer of Ta, at 10.9×10¹⁴ cations/cm²", "family": "thinner and thicker dipole layers between amorphous silica and largely crystalline hafnia", "design": {"dopant": "Ta", "codopant": null, "share": 50, "cations": 12}, "added_cations_1e14_per_cm2": {"Ta": 10.88}, "method": "Learned potentials made this structure. NEP89 quenched the two films, and PET-MAD relaxed them, and then, with every mass set to 25 u, melted the middle of the stack at 5000 K, held it at 3200 K for 4.5 ps, cooled it to 1400 K in 9 ps and then to 100 K, and relaxed it. r²SCAN at 500 eV (PAW, Γ point, dipole correction) then relaxed it for up to 12 steps, towards 0.12 eV/Å. Atoms tagged 0 stayed where the potentials put them, and those tagged 2 moved as one body. The undoped stacks' and crystalline oxides' values were calculated beforehand in the DFT code, with the same PAW files. A threshold shift is the vacuum step of a blank, which is the same stack with a layer of HfO₂, less this stack's. The blank's layer has as many cations as this one. What HSE06 adds to the blank is taken from a blank with eight. No cell was tested for whether bonds still join the silica to the hafnia.", "check_against_measurements": "At this dose the method failed its check. With La, Al and Y, mean shifts from the blank were 0.37 V off, where predicting no shift gives 0.29, though the three came out in the measured order. From the stack with no layer, which wasn't the check's zero, they were 0.20 V off. The measured values were interpolated or scaled from other doses, and the other elements and quantities are unchecked at this one. Measured with Ta alone, in other stacks: about +0.1 V from a cap of unknown dose (Sato et al., VLSI Symposium 2008).", "limits": "There is no silicon channel, gate metal or fixed charge, and the layer was put at the interface by hand. The potentials have no explicit long-range electrostatics. PET-MAD's energies favour large dipoles more than r²SCAN's do, so it probably exaggerates differences between layers. The slab's free faces can set its gap. The melt's height is fixed by an assumed volume for each oxide, which the added thickness mostly repeats.", "note": "This is one small glass. Its step scatters from glass to glass by 0.6 to 1.2 V, depending on the layer, so only the mean of many is a prediction. A state's shares are as the DFT code divides it among the atoms, and another division would give other shares.", "zero_of_the_shifts": "The blank only adds HfO₂ to HfO₂, which should shift nothing, yet its vacuum step lies 0.41 ± 0.05 V from that of the stack with no layer, for an unknown cause. So the zero of these shifts is unsure by about that much, and those from the blank were mostly more negative than the measured ones. This layer's mean shift is negative from the blank and positive from the stack with no layer, so the calculation doesn't show which way it moves a threshold.", "threshold_shift_of_all_cells_V": {"mean": -0.365, "standard_error": 0.061, "cells": 128, "mean_from_the_stack_with_no_layer": 0.045}, "r2SCAN": {"vacuum_step_hafnia_less_silica_eV": -0.984, "slab_gap_eV": 3.12, "highest_filled_state_shares": {"Si": 0.0, "O": 0.95, "Hf": 0.05, "Ta": 0.0}, "lowest_empty_state_shares": {"Si": 0.0, "O": 0.34, "Hf": 0.03, "Ta": 0.62}, "threshold_shift_V": -1.267, "largest_force_left_eV_per_angstrom": 0.091, "dopants": {"Ta": {"effective_coordination_number": 5.0, "oxygen_bond_angstrom": 1.932, "share_of_its_oxygens_on_Si": 0.23, "share_of_its_oxygens_on_Hf": 0.48}}, "Si_O_Si_bridges": 43, "oxygens_on_one_Si": 10, "O_O_bonds": 0}, "structure_from_the_learned_potentials": {"cell_angstrom": [10.5, 10.5, 31.0], "elements": "Si O O O O Si Si O O O Si O Si O O Si Si O Si Si O O O O O O O Si O O Si O O O O O O O Si O Si Si O O Si O Si O O O O Si O O O O Si O O O Si O O Si O O Si O O Si Si Si O Hf Hf O O O O O O O O Hf O Hf O O O O O Hf O Hf O Hf O O O O O Hf Hf O O Hf Hf O O O O O Hf Hf O O O O Hf Hf O O O O Hf Hf O O O O Hf Hf O O Hf Hf O Hf Hf O O O Hf O O Ta O Ta O Ta O Ta O O O Ta Ta O O O O O O Ta Ta Ta O O O O O Ta O Ta O O O O Ta O O O O O O O", "tags": "000001011011011100101010101100101100001101100101011011011110000110100100221222121111112221212121122121112212111222111122122112111222222112212211111111111111111111111111111111111111111111", "positions_angstrom": [[2.89, 8.423, 5.648], [7.888, 6.806, 5.996], [8.286, 2.009, 6.974], [9.665, 8.575, 5.5], [4.387, 8.602, 5.072], [5.122, 1.768, 14.004], [6.776, 9.222, 8.529], [4.228, 3.63, 9.514], [0.975, 5.067, 12.774], [8.072, 8.752, 7.665], [8.071, 1.961, 12.875], [0.156, 6.028, 10.32], [1.938, 3.24, 6.715], [7.237, 0.091, 9.244], [9.255, 5.856, 13.615], [9.437, 5.11, 9.727], [1.843, 8.073, 8.189], [3.144, 2.26, 6.235], [5.812, 6.502, 13.711], [1.388, 6.0, 6.19], [5.782, 1.916, 10.404], [4.971, 0.527, 5.482], [1.744, 9.784, 12.042], [1.742, 9.541, 5.29], [8.641, 3.467, 12.896], [8.966, 5.626, 8.184], [8.341, 5.267, 10.965], [8.282, 5.018, 12.593], [0.643, 9.047, 7.648], [0.4, 2.81, 6.411], [0.217, 2.086, 9.896], [2.182, 4.626, 5.952], [3.978, 8.857, 11.027], [6.809, 5.355, 13.161], [7.006, 9.18, 5.237], [5.868, 2.868, 5.927], [1.496, 6.551, 7.721], [10.315, 5.756, 5.892], [2.422, 8.576, 11.222], [6.229, 8.23, 9.74], [8.16, 8.385, 6.071], [6.8, 0.698, 10.669], [6.514, 1.981, 13.275], [10.125, 0.452, 6.02], [8.85, 5.644, 6.561], [1.799, 2.35, 10.35], [0.329, 9.528, 6.11], [1.88, 8.389, 9.724], [4.987, 1.571, 7.986], [9.921, 3.532, 9.754], [2.055, 7.174, 11.922], [9.874, 1.693, 6.992], [10.408, 1.155, 11.208], [6.189, 10.019, 11.588], [2.157, 7.042, 5.212], [6.22, 7.401, 14.998], [5.543, 8.584, 11.204], [2.454, 4.932, 10.604], [8.043, 1.396, 11.368], [5.635, 9.435, 7.402], [4.702, 1.822, 6.394], [6.578, 3.609, 8.288], [3.113, 8.473, 7.265], [1.365, 5.803, 11.4], [4.504, 5.561, 14.194], [1.97, 3.516, 8.3], [2.647, 3.6, 9.744], [10.328, 1.296, 8.477], [8.047, 4.34, 6.097], [5.44, 2.704, 9.053], [7.188, 3.207, 6.818], [5.518, 9.542, 5.789], [3.525, 2.098, 24.1], [0.025, 0.627, 25.493], [1.638, 7.72, 20.442], [7.021, 2.097, 24.104], [5.27, 4.585, 25.87], [5.276, 7.026, 25.921], [5.589, 0.459, 20.98], [5.277, 9.834, 25.866], [4.108, 4.071, 16.861], [8.603, 3.536, 18.161], [8.771, 5.941, 22.028], [3.665, 9.908, 21.772], [1.382, 8.498, 18.296], [0.07, 4.876, 21.723], [0.022, 4.625, 23.913], [0.019, 7.349, 24.108], [0.03, 9.876, 23.909], [3.513, 3.762, 20.193], [1.778, 9.832, 25.864], [2.228, 8.039, 16.492], [3.522, 4.626, 23.914], [3.437, 5.001, 21.843], [0.023, 2.1, 24.107], [7.083, 4.768, 21.808], [1.772, 6.131, 22.016], [3.523, 7.346, 24.11], [8.771, 4.585, 25.868], [8.921, 3.425, 22.165], [7.027, 7.345, 24.101], [10.198, 9.827, 18.53], [8.854, 7.449, 20.591], [1.752, 3.771, 18.347], [1.777, 1.773, 25.916], [3.526, 0.627, 25.491], [5.079, 2.278, 20.483], [8.769, 7.029, 25.928], [6.974, 3.304, 20.39], [5.875, 2.732, 18.349], [7.54, 5.737, 19.867], [3.529, 9.871, 23.909], [7.023, 5.879, 25.497], [8.771, 3.215, 24.395], [5.197, 3.414, 22.231], [1.054, 0.931, 18.239], [2.008, 8.798, 22.107], [6.947, 8.332, 20.38], [7.022, 0.629, 25.495], [8.773, 8.465, 24.392], [7.362, 5.589, 17.108], [1.771, 4.581, 25.869], [8.777, 9.838, 25.861], [5.256, 8.744, 22.333], [5.227, 7.344, 19.932], [1.772, 8.462, 24.392], [10.367, 8.862, 20.301], [1.751, 3.548, 22.042], [5.332, 5.945, 21.54], [5.271, 1.778, 25.923], [5.272, 3.217, 24.395], [5.276, 8.463, 24.394], [1.767, 7.024, 25.922], [7.024, 9.875, 23.912], [0.018, 5.877, 25.498], [7.036, 9.754, 21.856], [8.629, 8.558, 22.269], [1.774, 3.215, 24.393], [3.52, 5.877, 25.5], [5.901, 7.696, 18.053], [8.771, 1.778, 25.922], [7.024, 4.623, 23.913], [1.867, 2.296, 20.127], [5.202, 5.334, 18.824], [1.115, 1.254, 14.211], [1.206, 1.051, 16.244], [3.208, 1.305, 21.285], [10.382, 3.851, 17.686], [0.453, 1.175, 21.077], [3.313, 4.977, 18.431], [10.051, 9.234, 13.581], [4.532, 1.88, 17.233], [7.192, 9.395, 16.521], [2.629, 6.23, 17.316], [1.187, 7.2, 14.94], [7.525, 7.517, 17.112], [6.968, 4.435, 18.584], [9.825, 10.349, 16.439], [4.032, 8.385, 15.789], [1.867, 9.889, 15.908], [8.872, 7.772, 15.608], [3.604, 1.689, 18.855], [10.302, 5.238, 16.441], [9.268, 1.84, 20.794], [8.762, 9.525, 14.992], [5.557, 9.405, 15.386], [4.719, 0.227, 14.221], [10.442, 3.469, 19.977], [2.84, 2.01, 16.208], [3.153, 6.258, 19.934], [5.075, 0.176, 16.843], [3.726, 4.019, 14.938], [10.439, 2.594, 16.392], [0.348, 0.298, 12.849], [3.694, 8.685, 20.124], [0.075, 6.288, 20.182], [5.627, 7.489, 12.406], [9.049, 1.01, 13.741], [0.406, 5.618, 14.556], [5.304, 2.564, 15.442], [7.104, 9.702, 14.131], [8.799, 8.052, 18.39], [1.935, 4.407, 15.001], [8.944, 0.775, 19.265], [3.915, 2.757, 13.485], [8.219, 0.863, 21.927]]}, "structure_after_r2SCAN": {"cell_angstrom": [10.5, 10.5, 31.0], "elements": "Si O O O O Si Si O O O Si O Si O O Si Si O Si Si O O O O O O O Si O O Si O O O O O O O Si O Si Si O O Si O Si O O O O Si O O O O Si O O O Si O O Si O O Si O O Si Si Si O Hf Hf O O O O O O O O Hf O Hf O O O O O Hf O Hf O Hf O O O O O Hf Hf O O Hf Hf O O O O O Hf Hf O O O O Hf Hf O O O O Hf Hf O O O O Hf Hf O O Hf Hf O Hf Hf O O O Hf O O Ta O Ta O Ta O Ta O O O Ta Ta O O O O O O Ta Ta Ta O O O O O Ta O Ta O O O O Ta O O O O O O O", "tags": "000001011011011100101010101100101100001101100101011011011110000110100100221222121111112221212121122121112212111222111122122112111222222112212211111111111111111111111111111111111111111111", "positions_angstrom": [[2.89, 8.423, 5.648], [7.888, 6.806, 5.996], [8.286, 2.009, 6.974], [9.665, 8.575, 5.5], [4.387, 8.602, 5.072], [5.165, 1.865, 13.812], [6.776, 9.222, 8.529], [4.229, 3.653, 9.5], [0.976, 5.029, 12.669], [8.072, 8.752, 7.665], [8.141, 2.007, 12.761], [0.135, 6.065, 10.282], [1.938, 3.24, 6.715], [7.217, 0.12, 9.19], [9.284, 5.939, 13.475], [9.43, 5.129, 9.702], [1.843, 8.073, 8.189], [3.144, 2.26, 6.235], [5.899, 6.52, 13.676], [1.388, 6.0, 6.19], [5.784, 1.946, 10.399], [4.971, 0.527, 5.482], [1.937, 9.873, 11.992], [1.742, 9.541, 5.29], [8.739, 3.5, 12.792], [8.966, 5.626, 8.184], [8.308, 5.291, 10.902], [8.31, 5.041, 12.523], [0.643, 9.047, 7.648], [0.4, 2.81, 6.411], [0.228, 2.127, 9.857], [2.182, 4.626, 5.952], [4.044, 8.716, 10.983], [6.853, 5.325, 13.155], [7.006, 9.18, 5.237], [5.868, 2.868, 5.927], [1.496, 6.551, 7.721], [10.315, 5.756, 5.892], [2.477, 8.58, 11.196], [6.308, 8.205, 9.728], [8.16, 8.385, 6.071], [6.809, 0.728, 10.617], [6.587, 2.062, 13.143], [10.125, 0.452, 6.02], [8.85, 5.644, 6.561], [1.782, 2.442, 10.386], [0.329, 9.528, 6.11], [1.897, 8.429, 9.712], [4.987, 1.571, 7.986], [9.914, 3.552, 9.728], [1.999, 7.22, 11.904], [9.874, 1.693, 6.992], [10.421, 1.11, 11.094], [6.174, 10.052, 11.512], [2.157, 7.042, 5.212], [6.352, 7.437, 14.94], [5.617, 8.572, 11.174], [2.476, 5.042, 10.513], [8.086, 1.418, 11.262], [5.635, 9.435, 7.402], [4.702, 1.822, 6.394], [6.578, 3.609, 8.288], [3.113, 8.473, 7.265], [1.354, 5.842, 11.343], [4.545, 5.655, 14.113], [1.97, 3.516, 8.3], [2.651, 3.658, 9.737], [10.328, 1.296, 8.477], [8.047, 4.34, 6.097], [5.433, 2.717, 9.044], [7.188, 3.207, 6.818], [5.518, 9.542, 5.789], [3.609, 2.228, 23.785], [0.108, 0.758, 25.178], [1.71, 7.86, 20.129], [7.104, 2.227, 23.789], [5.353, 4.715, 25.555], [5.359, 7.156, 25.606], [5.643, 0.571, 20.676], [5.36, 9.964, 25.551], [4.186, 4.129, 16.67], [8.651, 3.602, 17.911], [8.849, 6.082, 21.728], [3.756, 10.032, 21.463], [1.456, 8.616, 17.999], [0.14, 5.029, 21.438], [0.105, 4.756, 23.598], [0.103, 7.479, 23.792], [0.114, 10.007, 23.594], [3.628, 3.897, 19.922], [1.861, 9.962, 25.549], [2.295, 8.171, 16.192], [3.606, 4.756, 23.599], [3.526, 5.16, 21.551], [0.106, 2.23, 23.792], [7.166, 4.899, 21.513], [1.839, 6.263, 21.724], [3.606, 7.477, 23.795], [8.854, 4.715, 25.553], [8.995, 3.562, 21.859], [7.111, 7.475, 23.786], [10.243, 9.922, 18.25], [8.926, 7.572, 20.278], [1.83, 3.929, 18.129], [1.86, 1.903, 25.601], [3.609, 0.757, 25.176], [5.159, 2.403, 20.219], [8.852, 7.16, 25.613], [7.059, 3.416, 20.111], [5.941, 2.817, 18.097], [7.633, 5.838, 19.566], [3.612, 10.002, 23.594], [7.107, 6.009, 25.182], [8.855, 3.345, 24.08], [5.294, 3.552, 21.936], [1.122, 1.017, 17.97], [2.096, 8.93, 21.784], [7.03, 8.465, 20.053], [7.105, 0.76, 25.18], [8.856, 8.595, 24.077], [7.429, 5.662, 16.815], [1.854, 4.712, 25.554], [8.86, 9.968, 25.546], [5.338, 8.855, 22.007], [5.306, 7.494, 19.633], [1.856, 8.593, 24.077], [10.443, 8.984, 20.013], [1.83, 3.688, 21.726], [5.424, 6.085, 21.238], [5.354, 1.908, 25.608], [5.356, 3.347, 24.08], [5.359, 8.593, 24.079], [1.85, 7.154, 25.607], [7.107, 10.005, 23.597], [0.102, 6.008, 25.183], [7.114, 9.879, 21.546], [8.701, 8.698, 21.944], [1.857, 3.345, 24.078], [3.604, 6.007, 25.185], [5.959, 7.828, 17.742], [8.854, 1.908, 25.607], [7.108, 4.753, 23.598], [1.943, 2.442, 19.917], [5.288, 5.469, 18.563], [1.143, 1.451, 14.003], [1.244, 1.174, 16.016], [3.286, 1.448, 21.044], [10.441, 3.986, 17.508], [0.488, 1.335, 20.802], [3.396, 5.118, 18.178], [10.118, 9.299, 13.376], [4.579, 1.956, 17.026], [7.291, 9.534, 16.284], [2.788, 6.389, 17.033], [1.238, 7.289, 14.709], [7.586, 7.588, 16.802], [7.03, 4.536, 18.302], [9.887, 10.49, 16.188], [4.077, 8.465, 15.404], [1.911, 10.015, 15.608], [8.97, 7.895, 15.358], [3.631, 1.786, 18.619], [10.344, 5.427, 16.323], [9.299, 1.981, 20.479], [8.79, 9.661, 14.766], [5.616, 9.512, 15.188], [4.76, 0.328, 14.028], [10.489, 3.609, 19.685], [2.907, 2.119, 15.96], [3.237, 6.393, 19.67], [5.11, 0.231, 16.652], [3.747, 4.079, 14.77], [10.527, 2.762, 16.178], [0.47, 0.339, 12.716], [3.772, 8.834, 19.791], [0.155, 6.407, 19.868], [5.774, 7.518, 12.39], [9.083, 1.045, 13.645], [0.428, 5.703, 14.433], [5.354, 2.65, 15.248], [7.113, 9.73, 13.898], [8.872, 8.147, 18.09], [1.97, 4.522, 14.884], [8.997, 0.868, 18.975], [3.979, 2.864, 13.278], [8.249, 1.026, 21.619]]}, "run_times": ["melt and quench of 2 cells with the learned potential PET-MAD, 64 runs (186 atoms): 2,757 to 5,511 s each on 4 vCPUs (AMD EPYC, Intel Xeon).", "r²SCAN relaxation, 128 runs (186 atoms): 140 to 1,916 s each on 16 vCPUs (AMD EPYC, Intel Xeon).", "HSE06 single point, 4 runs (186 atoms): 699 to 1,373 s each on 16 vCPUs (AMD EPYC, Intel Xeon)."]}